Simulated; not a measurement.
{"material": "amorphous Zn₇₄Mg₂₆ oxide", "nominal_atomic_percent": {"Mg": 13.0, "O": 50.0, "Zn": 37.0}, "how_its_cells_were_made": "The learned potential PET-MAD-S 1.6 cooled 6 melts of about 100 atoms (starting temperature 2400 to 2700 K) at 53 to 59 K/ps, with its pressure corrected to DFT's, to 45% of their starting temperature, and then to 300 K in a few ps. VASP, in r²SCAN+rVV10 without spin, then relaxed each glass's atoms and volume at 0 K. Springs kept the hot anions from pairing. So fast a quench leaves more disorder than a real glass has, and the composition may really crystallise or unmix.", "cell": "Number 1 of 6. One cell's values scatter about the glass's.", "atoms_in_the_cell": {"Mg": 13, "O": 50, "Zn": 37}, "structure": {"method": "A learned potential's quench, last relaxed in r²SCAN+rVV10 by our DFT code.", "cubic_cell_side_angstrom": 10.592, "positions_angstrom": {"Mg": [[1.8, 1.34, 9.53], [1.52, 5.87, 5.78], [10.19, 3.01, 5.88], [9.22, 4.18, 8.88], [2.8, 9.02, 9.34], [4.7, 0.32, 8.92], [4.69, 1.9, 4.25], [10.22, 9.48, 9.83], [8.72, 6.79, 0.17], [6.73, 1.36, 2.22], [5.67, 9.23, 3.09], [8.94, 9.54, 2.34], [2.53, 0.15, 6.53]], "O": [[3.28, 0.13, 10.27], [1.82, 5.81, 7.78], [6.11, 9.52, 9.1], [5.08, 6.97, 7.05], [8.87, 0.05, 8.81], [2.16, 1.09, 2.4], [0.13, 0.78, 0.02], [9.42, 9.38, 5.51], [10.41, 6.4, 4.91], [1.07, 5.98, 2.13], [2.99, 2.43, 8.35], [8.85, 8.73, 0.52], [3.88, 7.4, 9.65], [4.83, 8.49, 4.65], [1.09, 0.13, 7.92], [1.32, 3.98, 5.75], [2.96, 6.39, 4.62], [7.35, 6.64, 9.27], [3.72, 9.75, 7.66], [7.66, 6.9, 6.33], [3.4, 1.62, 5.65], [3.57, 3.44, 3.35], [9.01, 4.05, 4.48], [1.97, 3.19, 0.23], [10.15, 3.43, 1.91], [4.89, 2.9, 0.52], [7.16, 0.74, 0.49], [8.78, 1.69, 6.34], [8.38, 0.76, 3.17], [8.04, 4.43, 7.31], [7.58, 8.61, 3.4], [8.16, 3.17, 10.16], [10.13, 5.55, 9.99], [4.8, 4.47, 8.19], [5.09, 0.52, 2.85], [6.72, 10.04, 6.1], [6.05, 5.67, 3.78], [3.97, 5.49, 1.42], [10.17, 8.11, 8.2], [1.22, 8.3, 10.28], [3.11, 8.59, 2.18], [5.93, 8.15, 1.39], [10.54, 3.06, 7.99], [1.68, 9.41, 5.22], [6.0, 1.69, 8.21], [8.49, 5.85, 1.88], [5.91, 2.91, 5.47], [0.21, 9.13, 2.78], [0.38, 1.72, 4.48], [6.86, 3.28, 2.49]], "Zn": [[10.03, 5.4, 3.15], [6.39, 2.34, 10.04], [0.14, 9.39, 6.87], [3.67, 6.13, 8.13], [10.01, 1.22, 7.83], [5.04, 9.0, 6.5], [7.62, 8.45, 5.29], [1.73, 3.74, 7.66], [6.44, 5.51, 7.67], [9.46, 2.35, 3.4], [4.47, 2.74, 7.0], [0.78, 6.79, 9.09], [8.28, 4.0, 1.31], [8.45, 7.51, 7.94], [8.85, 5.54, 5.79], [4.2, 7.32, 1.01], [1.29, 7.95, 1.59], [1.07, 0.07, 3.73], [4.93, 6.52, 5.08], [7.01, 9.38, 0.22], [10.55, 8.22, 4.45], [0.78, 4.69, 0.67], [0.71, 1.93, 1.41], [7.22, 2.67, 6.91], [3.49, 10.45, 1.6], [5.69, 7.66, 9.11], [2.82, 5.38, 2.97], [3.8, 3.65, 9.72], [3.3, 2.59, 1.62], [8.88, 1.3, 10.37], [7.01, 6.9, 2.6], [2.13, 2.71, 4.55], [7.0, 4.05, 4.33], [5.31, 4.38, 2.1], [7.25, 10.55, 7.86], [2.96, 8.34, 4.16], [8.28, 0.35, 5.08]]}}, "density": {"method": "The volume that VASP's r²SCAN+rVV10 gave after the learned potential's quench.", "known_error": "It was 4% from the measured density (root mean square) in 45 oxide glasses and dense films.", "g_per_cm3": 4.94}, "thermal_conductivity": {"method": "Calculated by the harmonic theory of Allen and Feldman, in r²SCAN+rVV10 without spin, by our plane-wave PAW DFT code. That relaxed the cell's atoms again at its volume, to 0.003 eV/Å, and found its force constants by perturbation theory, at 500 eV and Γ. They were interpolated to 4×4×4 wavevectors, with the long-ranged forces of the Born charges. A mode's diffusivity sums its couplings to the others by the heat flux, and we gave that sum's delta function a Gaussian's standard deviation of 1 meV, which is four spacings of the lower half of the modes. The modes have Bose–Einstein statistics, and the structure is frozen at every temperature. Anharmonicity, the long free paths of sound waves, any electrons' heat and a film's interfaces are left out.", "known_error": "It usually reads low, and it failed its check on films. For about 55 bulk oxide glasses at room temperature, it gave a median 0.8 of the measured value, and 0.65 to 1.1 for eight in ten. About a quarter of those were measured as diffusivities, which we multiplied by our own heat capacities. For 19 oxide and nitride films the median was 0.8 too, but that range was 0.5 to 1.6, and it predicted the changes between one laboratory's films no better than assuming none. In–Zn and In–Ga–Zn oxides read 0.45 to 0.75, and no oxide of Hf or Zr could be checked. Other temperatures are nearly unchecked, and the cold values can be much lower still, as Si₃N₄'s was at 100 K.", "at_300_k_w_per_m_k": 0.817, "along_x_y_and_z_at_300_k_w_per_m_k": [0.843, 0.809, 0.799], "by_temperature_w_per_m_k": {"100 K": 0.464, "150 K": 0.609, "200 K": 0.706, "250 K": 0.772, "300 K": 0.817, "400 K": 0.87, "500 K": 0.899, "600 K": 0.915}}, "dielectric_response": {"method": "Perturbation theory in r²SCAN+rVV10 by our DFT code, on a shifted 2×2×2 mesh, with the ions' part from the harmonic modes at Γ. One soft mode can dominate that part in a cell.", "known_error": "These weren't themselves checked against measurements. In 356 oxide cells both constants were a median 2% above those of a method in VASP, whose static constant erred by about 25% against measured oxides. That one was 1.6 to 1.8 times too high for five of nine films with much La or Zr, and only 0.4 to 0.6 of the four highest measured constants, those of Nb₂O₅, SrTa₂O₆, LaLuO₃ and a bismuth borate.", "electronic_dielectric_constant": 3.92, "static_dielectric_constant": 11.7, "mean_born_charges_e": {"Mg": 2.0, "O": -2.02, "Zn": 2.03}}, "run_times": ["r²SCAN+rVV10 relaxation, perturbation theory with a field and Allen–Feldman sums in our DFT code (100 atoms): 501 s on 16 vCPUs (AMD EPYC)."]}